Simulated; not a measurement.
{"step": "SiBr2* → SiBr* + Br*", "face": "HfSi(210)", "about": "Part of a network of reactions for the thermal atomic layer deposition of HfSi on itself. The slab was cut from the crystal at rev-vdW-DF2's lattice (a = 6.878, b = 3.778, c = 5.234 Å), and is 6.0 Å thick, with its lowest 42% of atoms held and Si outermost. In rev-vdW-DF2 it had the lowest surface energy of 39 endings of 9 low-index faces that aren't polar, each in its smallest cell, at chemical potentials midway between those of the film's equilibria with its two neighbouring solids. In rev-vdW-DF2's tests of this slab with Cl, CO and an adatom, a finer k-mesh than the energies' moved an energy of adsorption by up to 0.004 eV (0.2%), a wider cell (where the site was the same) by 0.009 eV (0.5%), and more held layers by 0.07 eV (4.1%), where the percentages are of those energies' mean size.", "method": "Plane-wave PAW DFT in our DFT code. rev-vdW-DF2 made the structures and vibrations, from starts that learned potentials proposed, and r²SCAN+rVV10, optB88-vdW and RPBE are single points on those structures. optB88-vdW is close kin to rev-vdW-DF2, so their agreement shows little, and RPBE has no dispersion, so it binds large fragments too weakly. A star marks what is adsorbed. Each fragment is alone in its cell on a clean face, where a film that grows is crowded and rough. Energies are electronic, with no zero-point energy unless they say so. The slab is Hf24Si24, with its lowest 20 atoms held, in a cell of 1.07 nm² by 22.5 Å, with a dipole correction. Its k-mesh is 2×2 shifted for structures and 3×3 for energies, which are extrapolated from a Gaussian smearing of 0.2 eV. Each energy had a search for lower electronic states. rev-vdW-DF2's also tested for a magnet, and the other methods have spin only where it found one. Wavenumbers are with the slab held still, so by the reduced mass the stretch of a bond to one of its atoms is too low, by up to about half where that atom is much the lighter. Reactants and products are each at their lowest found, and apart, from runs that aren't among those timed here. Free molecules and solids were relaxed in rev-vdW-DF2 too, in cells and meshes of their own, and each method has one cutoff for them and the slab. Atoms count as bonded within 1.22 times the sum of their covalent radii plus 0.1 Å, and hollows of different stacking aren't told apart.", "search": "The learned potential PET-MAD began 18 scans and 40 guesses with the bonds half made, and refined the lowest, which it also tried at 24 other places. Another learned potential climbed from 32 copies of the lowest tops. DFT tried 3 of the lowest paths, and a lower one may exist. Moves between sites and conformers are taken to be faster than the step. One calculator jumped between all these structures, which is the likely cause of any warning on its trajectory's energy.", "known_errors": ["Against 15 barriers of small molecules on Ru, Rh, Ir and NiAl, derived from measurements (three are those of functionals that match molecular beams, one of them RPBE), the mean absolute error was 0.41 eV (46% of the mean size) in rev-vdW-DF2, 0.50 (55%) in r²SCAN+rVV10, 0.35 (39%) in optB88-vdW and 0.16 (18%) in RPBE. On average rev-vdW-DF2 put the 7 from the gas 0.56 eV (77%) too low, the 5 splittings on the surface 0.29 eV (31%) too low and the 3 recombinations 0.28 eV (22%) too high. In rev-vdW-DF2, 29 differences between them of over 0.2 eV (0.87 on average) were 58% off, and 86% had the right sign. So rev-vdW-DF2 missed our pass mark (0.2 eV and 25%, with differences under 50% off and 85% right in sign). RPBE met it. Trends between faces are barely tested. No measured case had a halogen, a precursor or a large ligand, or was on Mo or a silicide.", "A random 162 steps were searched again on PET-MAD alone, about three times as hard and from another seed. In rev-vdW-DF2 its top was over 0.1 eV lower (about 14% of a typical barrier) in 24, and that much higher in 11. Only 10 of the lower ones were converged saddles that lead to the products, and those were at most 0.5 eV lower.", "As a test of the program alone, VASP made r²SCAN+rVV10 single points on the same structures for 1099 steps of smaller fragments without spin. Its barriers differed from our DFT code's by a mean 0.004 eV (0.6% of their mean size), and by at most 0.03."], "outcome": "The top is a saddle that was converged on DFT's forces, with a negative curvature along its mode. DFT relaxations from its two sides gave the structures before and after it. Those could stop at 0.05 eV/Å, so either may be a shelf and no true minimum.", "top_above_the_reactants_eV": {"rev-vdW-DF2": 0.11, "r²SCAN+rVV10": 0.15, "optB88-vdW": 0.07, "RPBE": 0.11, "range": "0.08 eV, 73% of their mean size (0.08 eV without RPBE)"}, "top_above_the_free_molecule_eV": {"rev-vdW-DF2": -2.79, "r²SCAN+rVV10": -2.93, "optB88-vdW": -2.79, "RPBE": -1.75, "range": "1.18 eV, 46% of their mean size (0.14 eV without RPBE)", "signs": "agree"}, "reaction_energy_eV": {"rev-vdW-DF2": -0.21, "r²SCAN+rVV10": -0.25, "optB88-vdW": -0.27, "RPBE": -0.34, "range": "0.13 eV, 49% of their mean size (0.06 eV without RPBE)", "signs": "agree"}, "rates": {"about": "By transition-state theory, at kT/h over the highest in free energy of the top and the two sides, with no tunnelling, diffusion or count of equivalent paths. Where two fragments meet, a constant is per site, and is to be multiplied by both coverages. The adsorbate's atoms vibrate harmonically on a rigid slab, with imaginary modes and those under 50 cm⁻¹ raised to that, which understates the entropy of what is loosely bound.", "°C": [200, 300, 400], "forward": {"rev-vdW-DF2_zero_point_change_to_the_top_eV": -0.01, "rev-vdW-DF2_prefactor_over_the_top_at_300_°C_per_s": "4.3e+12", "log10_rate_constant_per_s": {"rev-vdW-DF2": [11.6, 11.8, 11.9], "r²SCAN+rVV10": [11.1, 11.4, 11.6], "optB88-vdW": [11.9, 12.1, 12.2], "RPBE": [11.6, 11.8, 11.9], "range": [0.8, 0.7, 0.6], "range_without_RPBE": [0.8, 0.7, 0.6]}}, "backward": {"rev-vdW-DF2_zero_point_change_to_the_top_eV": -0.01, "rev-vdW-DF2_prefactor_over_the_top_at_300_°C_per_s": "4.4e+12", "log10_rate_constant_per_s": {"rev-vdW-DF2": [9.4, 10.0, 10.4], "r²SCAN+rVV10": [8.5, 9.3, 9.8], "optB88-vdW": [9.1, 9.7, 10.2], "RPBE": [8.0, 8.8, 9.4], "range": [1.4, 1.2, 1.0], "range_without_RPBE": [0.9, 0.7, 0.6]}}, "from_the_gas": {"about": "Of an ideal gas that is trapped at every collision, and then either leaves or takes this step, on 15 sites a nm².", "collisions_per_site_and_s_at_10_Pa": [5900.0, 5400.0, 4900.0], "log10_chance_per_collision": {"rev-vdW-DF2": [0.0, 0.0, 0.0], "r²SCAN+rVV10": [0.0, 0.0, 0.0], "optB88-vdW": [0.0, 0.0, 0.0], "RPBE": [0.0, 0.0, 0.0], "range": [0.0, 0.0, 0.0], "range_without_RPBE": [0.0, 0.0, 0.0]}}}, "in_rev-vdW-DF2": {"apart": {"SiBr2*": "Br to 1 Hf (×2); Si to 2 Hf", "Br*": "Br to 1 Hf", "SiBr*": "Si to 2 Hf and 1 Si; Br to 1 Hf"}, "along_the_path": {"before": {"eV_against_the_top_on_the_structures_mesh": -0.1, "parting_Si2–Br3_Å": 2.48, "bonded": "Br to 1 Hf (×2); Si to 2 Hf"}, "top": {"eV_against_the_top_on_the_structures_mesh": 0.0, "parting_Si2–Br3_Å": 3.16, "bonded": "Br to 1 Hf (×2); Si to 2 Hf"}, "after": {"eV_against_the_top_on_the_structures_mesh": -0.32, "parting_Si2–Br3_Å": 4.64, "bonded": "Br to 1 Hf (×2); Si to 2 Hf and 1 Si"}}, "at_the_top": {"bonds_to_the_slab_Å": {"Br1–Hf(s)": [2.73], "Si2–Hf(s)": [2.6, 3.15], "Br3–Hf(s)": [2.6]}, "own_bonds_Å": {"Br1–Si2": 2.4}, "bader_charge_e": -0.88, "bader_charges_e": {"Br1": -0.58, "Si2": 0.28, "Br3": -0.58}, "work_function_eV": {"clean": 4.4, "with_it": 4.73}, "d_band_centre_of_the_bonded_atoms_when_clean_eV": 1.4, "largest_move_of_a_slab_atom_Å": 0.26, "wavenumbers_cm-1": "72i 35 54 56 82 118 163 174 317", "structure_Å": "Br1 0.00 0.00 2.36; Si2 2.16 -0.69 1.58; Br3 2.13 -3.74 2.40; Hf(s) -0.01 0.61 -0.30; Hf(s) 2.98 -0.73 -0.89; Hf(s) 2.35 -4.00 -0.18"}}, "notes": ["No barrier was sought between the gas and its adsorbed state."], "run_times": ["a search for a fragment's poses with the learned potential PET-MAD (51 atoms): 266 s on 16 vCPUs (Intel Xeon).", "a search for a step's saddles with the learned potential PET-MAD (51 atoms): 507 s on 16 vCPUs (Intel Xeon).", "rev-vdW-DF2 search for a saddle and its ends in our DFT code, with the learned potential PET-MAD choosing the steps, 2 runs (51 atoms): 115 to 2,040 s each on 16 vCPUs (Intel Xeon).", "rev-vdW-DF2 relaxation of a slab in our DFT code (48 atoms): 69 s on 16 vCPUs (Intel Xeon).", "rev-vdW-DF2 single point on a slab in our DFT code, with a search for lower electronic states, 3 runs (48 to 51 atoms): 25 to 325 s each on 16 vCPUs (Intel Xeon).", "r²SCAN+rVV10 single point on a slab in our DFT code, with a search for lower electronic states, 2 runs (48 to 51 atoms): 71 to 90 s each on 16 vCPUs (AMD EPYC).", "optB88-vdW single point on a slab in our DFT code, with a search for lower electronic states, 2 runs (48 to 51 atoms): 37 to 50 s each on 16 vCPUs (AMD EPYC, Intel Xeon).", "RPBE single point on a slab in our DFT code, with a search for lower electronic states, 2 runs (48 to 51 atoms): 24 to 55 s each on 16 vCPUs (AMD EPYC).", "searches for saddles and their ends with a learned potential, and not DFT (51 atoms): 16 s on one shared H100.", "rev-vdW-DF2 force constants of an adsorbate by finite differences in our DFT code (51 atoms): 160 s on 16 vCPUs (AMD EPYC)."]}